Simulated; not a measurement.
{"formula": "Cr3RhP4", "space_group": "Pm", "property": "electric field gradients and quadrupole couplings", "method": {"name": "r²SCAN", "program": "dft", "known_error": "In our tests on 74 crystals, none a known magnet or with a U, 83 quadrupole couplings lay typically 10% from the measured ones, but small ones can be far off, and in four salts with nearly degenerate d orbitals Fe's Mössbauer splittings were mostly 1.6 to 3 times too large."}, "notes": ["The gradients are for atoms at rest. Vzz is the tensor's principal value of largest size. A coupling is the size of eQVzz/h, for the isotope's tabulated quadrupole moment Q (Stone, IAEA, INDC(NDS)-0833, 2021). A site's number counts its element's sites in the structure's order.", "At Rh, P1, P2, P3 and P4, a coarser mesh of k-points may change the gradient by up to a quarter, or by 0.04 × 10²¹ V/m² where it is small.", "The gradients are those of the magnetic state, whose order, uneven filling of the orbitals or slight distortion can give a site a gradient or an asymmetry that the structure's symmetry forbids. Where it makes a site's atoms differ, the largest is given. An NQR line leaves out the hyperfine field of that order, which would split it.", "The remaining notes are on the crystal's structure and ground state.", "r²SCAN puts the magnetic metals Cr, Fe and Co too low in energy beside many of their compounds, so one that has been made can seem unstable, most of all where that element is among its competing phases.", "r²SCAN can give a metal moments that are too large, or that the real one lacks, and can choose the wrong order."], "caution": "Some of these results are doubtful; see the notes after them.", "structure": {"cell": {"a": 5.345, "b": 3.447, "c": 5.954, "beta": 90.33}, "sites": [["Cr", "1a", 0, 0, 0], ["Cr", "1a", 0.5, 0, 0.0846], ["Cr", "1b", 0.5188, 0.5, 0.4892], ["Rh", "1b", 0.0168, 0.5, 0.586], ["P", "1a", 0.3163, 0, 0.715], ["P", "1a", 0.8147, 0, 0.3668], ["P", "1b", 0.2091, 0.5, 0.2111], ["P", "1b", 0.6937, 0.5, 0.8681]], "relaxed_in": "r²SCAN", "starting_structure": "a calculated one, made by putting other elements into a structure from the Materials Project or the Crystallography Open Database and relaxing it with the learned potential PET-OMat"}, "values": {"sites": {"Cr1": {"Vzz_1e21_V_per_m2": -2.58, "asymmetry": 0.86, "Vzz_axis": "at 25° to its shortest bond (to P)", "isotope": "53Cr", "quadrupole_coupling_size_MHz": 9.36, "highest_NQR_line_MHz": 5.23}, "Cr2": {"Vzz_1e21_V_per_m2": 1.58, "asymmetry": 0.93, "Vzz_axis": "along b", "isotope": "53Cr", "quadrupole_coupling_size_MHz": 5.72, "highest_NQR_line_MHz": 3.25}, "Cr3": {"Vzz_1e21_V_per_m2": -2.29, "asymmetry": 0.53, "Vzz_axis": "towards a neighbouring P", "isotope": "53Cr", "quadrupole_coupling_size_MHz": 8.31, "highest_NQR_line_MHz": 4.34}, "Rh": {"Vzz_1e21_V_per_m2": -1.95, "asymmetry": 0.0}, "P1": {"Vzz_1e21_V_per_m2": -5.38, "asymmetry": 0.3}, "P2": {"Vzz_1e21_V_per_m2": -2.55, "asymmetry": 0.33}, "P3": {"Vzz_1e21_V_per_m2": 6.16, "asymmetry": 0.55}, "P4": {"Vzz_1e21_V_per_m2": 2.36, "asymmetry": 0.47}}}, "ground_state": {"method": "r²SCAN", "program": "dft", "energy_above_hull_meV_per_atom": 46, "magnetic_order": "ferrimagnetic"}, "notes_on_the_results": {"notes": ["By Löwdin's projections, Cr1's d orbitals hold 5.09 electrons, and dxy + dx²−y² − (dxz + dyz)/2 − dz² is −0.02, with z along the axis of Vzz; Cr2's d orbitals hold 5.18 electrons, and dxy + dx²−y² − (dxz + dyz)/2 − dz² is −0.02, with z along the axis of Vzz; Cr3's d orbitals hold 5.12 electrons, and dxy + dx²−y² − (dxz + dyz)/2 − dz² is −0.04, with z along the axis of Vzz. These counts move charge from anions to cations, so they compare only between sites with like neighbours, and to about 0.03 electron. A positive imbalance makes Vzz more positive, but uneven p orbitals, which aren't counted, often outweigh it.", "Where the asymmetry is near 1, Vzz's sign and axis say little.", "The remaining notes are on the crystal's structure and ground state.", "Against the structure on which the magnetic orders were first compared, the lowest one's relaxation strains the crystal by up to 1.5% and shifts atoms by up to 0.09 Å."]}, "run_times": {"this_property": ["r²SCAN single point with electric field gradients, 2 runs (8 atoms, spin-polarised): 1.9 min (1,680 k-points) and 3.8 min (3,520 k-points) on 16 vCPUs (AMD EPYC).", "r²SCAN single point (8 atoms, 784 k-points, spin-polarised): 62 s on 16 vCPUs (AMD EPYC).", "Together these used 1.8 vCPU-hours."]}}